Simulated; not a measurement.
{"formula": "La2W3O12", "space_group": "C2/c", "property": "vacancy", "of": {"defect": "W vacancy", "site": ["W", "4e", 0, 0.8819, 0.25], "charge": 0}, "method": {"name": "r²SCAN supercell, relaxed in a fixed cell", "program": "dft", "known_error": "In 25 pure metals the vacancy's energy was 0.3 eV from the measured one on average and up to 1.1 eV off, and five vacancies other than O's in compounds with a gap were 0.2 to 1.1 eV too low; no alloy or metallic compound was checked, and of magnetic compounds only two oxides, whose O vacancies were 0.3 and 0.9 eV too high."}, "notes": ["Those differ slightly, which adds to the error of any difference between the runs, and can by itself fail a check.", "It is in a supercell of 102 atoms that repeats every 11.8 Å.", "In the compound the chemical potential of W is at most its element's, and wherever it is lower, the vacancy costs less by as much.", "Only the neutral defect was calculated, though in a crystal with a gap a charged one may cost less.", "An element's sites are numbered in the order in which the structure lists them.", "The values leave out spin–orbit coupling.", "The remaining notes are on the crystal's structure and ground state.", "In a wide-gap oxide of Ti, V, Nb, Ta, Mo or W, the gap in r²SCAN is typically 0 to 15% below the measured edge of absorption, by our tests."], "values": {"formation_energy_with_its_atom_put_in_its_element_eV": 12.05, "the_same_with_no_atom_moved_eV": 18.61, "element_as": "bcc W (space group Im-3m)", "change_of_net_moment_muB": 2.0}, "structure": {"cell": {"a": 7.902, "b": 11.846, "c": 11.717, "beta": 109.42}, "sites": [["La", "8f", 0.1816, 0.1264, 0.096], ["W", "4e", 0, 0.8819, 0.25], ["W", "8f", 0.1543, 0.3537, 0.5464], ["O", "8f", 0.0123, 0.0404, 0.8853], ["O", "8f", 0.0685, 0.3001, 0.9617], ["O", "8f", 0.1179, 0.2126, 0.4266], ["O", "8f", 0.1373, 0.4613, 0.4413], ["O", "8f", 0.1909, 0.2043, 0.7803], ["O", "8f", 0.219, 0.4223, 0.69]], "relaxed_in": "r²SCAN", "starting_structure": "a calculated one from the Materials Project"}, "ground_state": {"method": "r²SCAN", "program": "dft", "energy_above_hull_meV_per_atom": 0, "magnetic_order": "none"}, "notes_on_the_results": {"notes": ["Of the sites that DFT relaxed, the cheapest is W1.", "Relaxing moves the nearest atoms: 4 O by 0.08 Å outwards on average. That counts only the distance from the site, and the whole move is up to 1.38 Å. The distances that shorten by 0.4 Å or more, to under 3.6 Å, are 2 O–O from 2.84 to 1.32 Å, 2 O–W from 3.19 to 2.47 Å, 4 La–O from 4.49 to 3.44 Å, 2 O–W from 4.10 to 3.28 Å, 2 O–W from 4.44 to 3.34 Å, 2 O–W from 4.09 to 3.58 Å and 10 more, which may include new bonds.", "The crystal's gap in r²SCAN is 4.28 eV, and the vacancy leaves 2.0 electrons in it, about 0.6 eV above the valence band, and 2.0 electrons in it, about 1.4 eV above the valence band, and 2.0 electrons in it, about 1.8 eV above the valence band, and 2.0 empty states in it, about 3.1 eV above the valence band.", "A learned potential (PET-OMat) gave DFT its first guesses. It also pushed the atoms around this vacancy to look for other minima, and found seven low ones. One of those led DFT to the form that counts. Such a search can miss a still lower one. 12 further starting structures for DFT had a new bond or two between the vacancy's anions. Those gave no clearly lower form. Also relaxed: W1 from its first guess, 0.23 eV higher (its largest move is O's 1.45 Å, its shortest new contact is O–O at 1.40 Å and its highest filled level lies about 1.3 eV above the valence band); W1 from a starting structure with bonded anions, 0.41 eV higher (its largest move is O's 1.55 Å, its shortest new contact is O–O at 1.38 Å and its highest filled level lies about 1.5 eV above the valence band); W2 from a pushed guess, 0.50 eV higher (its largest move is O's 1.50 Å, its shortest new contact is O–O at 1.38 Å and its highest filled level lies about 1.2 eV above the valence band); W2 from another pushed guess, 0.64 eV higher; W2 from another pushed guess, 0.72 eV higher; W2 from another pushed guess, 0.77 eV higher; W1 from another pushed guess, 0.79 eV higher; W2 from its first guess, 0.86 eV higher; W1 from another pushed guess, 0.91 eV higher; W2 from another pushed guess, 0.96 eV higher; W1 from another pushed guess, 1.08 eV higher; W2 from another pushed guess, 1.13 eV higher; and 9 more."]}, "run_times": {"this_property": ["The learned potential PET-OMat, relaxations of a supercell with a vacancy (101 atoms, 2 defect positions): 11 min on 16 vCPUs (AMD EPYC).", "r²SCAN relaxation in a fixed cell, 54 runs (4 k-points): from 47 s (102 atoms, 7 steps) to 10 min (101 atoms, spin-polarised, 33 steps) on 16 vCPUs (AMD EPYC), summing to 2.3 h.", "r²SCAN single point, 71 runs: from 13 s (34 atoms, 48 k-points) to 6.3 min (101 atoms, 4 k-points, spin-polarised) on 16 vCPUs (AMD EPYC), summing to 83 min.", "r²SCAN single point, 5 runs (101 atoms, 4 k-points, spin-polarised): 2.8 to 3.7 min each on 16 vCPUs (AMD EPYC), summing to 16 min.", "Together these used 66 vCPU-hours.", "Its runs, timed or not, include those on the perfect crystal, but not any shared ones behind its element's energy."]}}